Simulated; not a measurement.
{"formula": "HfTi3C2Sb2", "space_group": "P3m1", "property": "electric field gradients and quadrupole couplings", "method": {"name": "r²SCAN", "program": "dft", "known_error": "In our tests on 74 crystals, 83 quadrupole couplings of various elements lay typically 10% from the measured ones, and within 25% four times in five, though small ones can be far off."}, "notes": ["The gradients are for atoms at rest. Vzz is the tensor's principal value of largest size. A coupling is the size of eQVzz/h, for the isotope's tabulated quadrupole moment Q (Stone, IAEA, INDC(NDS)-0833, 2021). A site's number counts its element's sites in the structure's order.", "Spin–orbit coupling is left out, which can move the gradients at and beside Hf and Sb. In our tests it moved some heavy elements' by next to nothing, and Bi's in Bi₂Se₃ by over half."], "values": {"sites": {"Hf": {"Vzz_1e21_V_per_m2": 9.98, "asymmetry": 0.0, "isotope": "177Hf", "quadrupole_coupling_size_MHz": 813, "highest_NQR_line_MHz": 174}, "Ti1": {"Vzz_1e21_V_per_m2": 1.63, "asymmetry": 0.0, "isotope": "49Ti", "quadrupole_coupling_size_MHz": 9.75, "highest_NQR_line_MHz": 2.09}, "Ti2": {"Vzz_1e21_V_per_m2": 1.57, "asymmetry": 0.0, "isotope": "49Ti", "quadrupole_coupling_size_MHz": 9.36, "highest_NQR_line_MHz": 2.0}, "Ti3": {"Vzz_1e21_V_per_m2": 1.3, "asymmetry": 0.0, "isotope": "49Ti", "quadrupole_coupling_size_MHz": 7.75, "highest_NQR_line_MHz": 1.66}, "C1": {"Vzz_1e21_V_per_m2": 0.12, "asymmetry": 0.0}, "C2": {"Vzz_1e21_V_per_m2": 0.18, "asymmetry": 0.0}, "Sb1": {"Vzz_1e21_V_per_m2": -25.0, "asymmetry": 0.0, "Vzz_axis": "along c", "isotope": "121Sb", "quadrupole_coupling_size_MHz": 328, "highest_NQR_line_MHz": 98.5}, "Sb2": {"Vzz_1e21_V_per_m2": -22.1, "asymmetry": 0.0, "Vzz_axis": "along c", "isotope": "121Sb", "quadrupole_coupling_size_MHz": 290, "highest_NQR_line_MHz": 87.1}}}, "structure": {"cell": {"a": 3.289, "c": 13.263}, "sites": [["Hf", "1a", 0, 0, 0], ["Ti", "1a", 0, 0, 0.3378], ["Ti", "1b", "1/3", "2/3", 0.4994], ["Ti", "1b", "1/3", "2/3", 0.8263], ["C", "1c", "2/3", "1/3", 0.4186], ["C", "1c", "2/3", "1/3", 0.9076], ["Sb", "1a", 0, 0, 0.6631], ["Sb", "1b", "1/3", "2/3", 0.1751]], "relaxed_in": "r²SCAN", "starting_structure": "a calculated one from the Open Quantum Materials Database"}, "ground_state": {"method": "r²SCAN", "program": "dft", "energy_above_hull_meV_per_atom": 29, "magnetic_order": "none"}, "notes_on_the_results": {"notes": ["By Löwdin's projections, Sb1's p orbital along the axis of Vzz holds 1.39 electrons, and the two across it 1.12 each on average; Sb2's p orbital along the axis of Vzz holds 1.35 electrons, and the two across it 1.11 each on average. These counts move charge from anions to cations, so they compare only between sites with like neighbours, and to about 0.03 electron. In our tests such counts followed large changes of a gradient, but not always those of about 10%.", "At Hf, Ti1, Ti2, Ti3, C1 and C2, a coarser mesh of k-points may change the gradient by up to a quarter, or by 0.04 × 10²¹ V/m² where it is small."]}, "run_times": {"this_property": ["r²SCAN single point with electric field gradients, 2 runs (8 atoms): 20 s (1,805 k-points) and 42 s (4,375 k-points) on 16 vCPUs (AMD EPYC).", "r²SCAN single point (8 atoms, 900 k-points): 38 s on 4 vCPUs (AMD EPYC).", "Together these used 19 vCPU-minutes."]}}